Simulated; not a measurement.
{"formula": "CsHgAsSe3", "space_group": "P2_1/c", "property": "Bader charges", "method": {"name": "r²SCAN+rVV10, with Bader's analysis of the density", "program": "our DFT code", "known_error": "In our tests on over 100 crystals, our DFT code's and VASP's mean charges of an element differed by 0.01 e in the median, and by about 0.3 e at most, in perchlorates, where our DFT code's match a calculation with all the electrons."}, "notes": ["A Bader charge is not an oxidation state: in a salt it's usually smaller, and in an alloy it also counts how the atoms share the space.", "Our own script averages the atoms' charges, and gives any maximum of the density on a bond between two like atoms of a non-metal or metalloid to those atoms.", "The values leave out spin–orbit coupling.", "The remaining notes are on the crystal's structure and ground state.", "The gap in r²SCAN+rVV10 is typically 20 to 30% too narrow, by our tests."], "structure": {"cell": {"a": 6.973, "b": 14.833, "c": 9.607, "beta": 129.58}, "sites": [["Cs", "4e", 0.051, 0.1893, 0.2037], ["Hg", "4e", 0.3532, 0.0398, 0.7507], ["As", "4e", 0.2413, 0.5492, 0.8503], ["Se", "4e", 0.1842, 0.0778, 0.9188], ["Se", "4e", 0.2613, 0.6147, 0.0874], ["Se", "4e", 0.4348, 0.6636, 0.8035]], "relaxed_in": "r²SCAN+rVV10", "starting_structure": "a measured one from the Crystallography Open Database"}, "values": {"mean_charges_e": {"Cs": 0.82, "Hg": 0.38, "As": 0.48, "Se": -0.56}, "mean_basin_volumes_Å3": {"Cs": 39.2, "Hg": 26.1, "As": 21.5, "Se": 34.9}}, "ground_state": {"method": "r²SCAN+rVV10", "program": "our DFT code", "energy_above_hull_meV_per_atom": 0, "magnetic_order": "none"}, "run_times": {"this_property": ["Our DFT code, r²SCAN+rVV10 single point with Bader charges (24 atoms, 60 k-points): 41 s on 16 vCPUs (AMD EPYC)."]}}